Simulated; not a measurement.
{"formula": "BiOCl", "space_group": "P4/nmm", "property": "electronic permittivity and Born charges", "method": {"name": "HSE06 perturbation theory, with the ions held, on the structure from r²SCAN+rVV10", "program": "dft", "known_error": "In our tests of HSE06 on 19 crystals without moments, the electronic permittivity was typically 2% from the measured one, and at worst 35% too low."}, "notes": ["The indices and the reflectance, at normal incidence, hold well below the gap and above the vibrations, and the polarisability is by Clausius and Mossotti's relation. A single permittivity is a mean over directions, and the single index and the reflectance follow from the mean electronic permittivity. The principal indices are listed lowest first, and the birefringence is their spread.", "Tensors have x along a and y in the plane of a and b, and a Born tensor is that of the atom at its site's listed position, with a row for each direction of the field.", "The structure's stability wasn't tested in HSE06.", "The values leave out spin–orbit coupling.", "The remaining notes are on the crystal's structure and ground state.", "Without spin–orbit coupling, a wide gap in r²SCAN+rVV10 of an oxide of Bi is typically within about 10% of the measured edge of absorption.", "With spin–orbit coupling a gap in r²SCAN+rVV10 is usually too narrow, so it needn't be nearer the real one than the gap without."], "values": {"electronic_permittivity": 5.38, "refractive_index": 2.32, "principal_refractive_indices": [2.137, 2.407, 2.407], "birefringence": 0.27, "reflectance_below_the_gap": 0.158, "electronic_polarisability_Å3_per_formula_unit": 7.9, "electronic_permittivity_tensor": [[5.79, 0, 0], [0, 5.79, 0], [0, 0, 4.57]], "born_charges_e": [{"site": "Bi", "mean": 4.81, "tensor": [[5.43, 0, 0], [0, 5.43, 0], [0, 0, 3.57]]}, {"site": "O", "mean": -2.96, "tensor": [[-3.37, 0, 0], [0, -3.37, 0], [0, 0, -2.16]]}, {"site": "Cl", "mean": -1.85, "tensor": [[-2.06, 0, 0], [0, -2.06, 0], [0, 0, -1.41]]}]}, "measured": ["The measured refractive index is 2.15, for visible light polarised in the basal plane (quoted by Fleischer et al., U.S. Geological Survey Bulletin 1627, 1984).", "An index that is measured with visible or near-infrared light lies above its long-wavelength limit, and the more so the nearer the light is to the gap.", "Measured: refractive index 2.15 (tetragonal, E0_1 type, at 589 nm).", "Measured: refractive index 2.15 (at 589 nm, 298 K).", "Measured: size of the birefringence 0.03 (bismoclite, at 589 nm)."], "structure": {"origin_choice": 2, "cell": {"a": 3.887, "c": 7.377}, "sites": [["Bi", "2c", 0.25, 0.25, 0.17], ["O", "2a", 0.75, 0.25, 0], ["Cl", "2c", 0.25, 0.25, 0.6492]], "relaxed_in": "r²SCAN+rVV10", "starting_structure": "a measured one from the Crystallography Open Database"}, "ground_state": {"method": "r²SCAN+rVV10", "program": "dft", "energy_above_hull_meV_per_atom": 0, "magnetic_order": "none"}, "run_times": {"this_property": ["HSE06 single point (6 atoms, 32 k-points): 5 s on 16 vCPUs (AMD EPYC).", "HSE06 DFPT permittivity and Born charges with their ground state (6 atoms, 32 k-points, 256-point k-mesh for the field's response in a reduced basis, 600-point k-mesh for the sum of the electric susceptibility, 18-point k-mesh for the exact exchange in that response): 4.5 min on 16 vCPUs (AMD EPYC).", "Together these used 74 vCPU-minutes."]}}